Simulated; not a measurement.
{"formula": "NaNiO2", "space_group": "C2/m", "property": "band gap", "method": {"name": "HSE06, without phonons or spin–orbit coupling", "program": "dft", "known_error": "In our tests on 44 magnetic insulators of 3d metals, HSE06 missed the measured gap, mostly an edge of absorption, by 0.7 eV on average, and was usually too wide."}, "notes": ["Whether the gap is direct is judged in the zone of the magnetic cell, which is twice as large as the crystal's primitive cell and folds its bands.", "The remaining notes are on the crystal's structure and ground state.", "r²SCAN+U can choose the wrong magnetic order, or give one to a crystal that really has none."], "structure": {"cell": {"a": 5.338, "b": 2.831, "c": 5.572, "beta": 110.92}, "sites": [["Na", "2a", 0, 0, 0], ["Ni", "2d", 0, 0.5, 0.5], ["O", "4i", 0.2136, 0, 0.6975]], "relaxed_in": "r²SCAN+U (U = 2.4 eV on Ni)", "starting_structure": "a measured one from the Crystallography Open Database"}, "values": {"band_gap_eV": 2.25, "gap_type": "indirect", "least_direct_gap_eV": 2.54, "sizes_of_the_largest_moments_within_atomic_spheres_μB": {"Ni": 0.91, "O": 0.13}}, "measured": ["Measured: ordered moment 1 μB (monoclinic Jahn-Teller distorted layered structure, powder, for Ni, neutron diffraction)."], "ground_state": {"method": "r²SCAN+U", "program": "dft", "energy_above_hull_meV_per_atom": 0, "band_gap_eV": 0.73, "magnetic_order": "antiferromagnetic"}, "run_times": {"this_property": ["HSE06 single point with band energies (8 atoms, 96 k-points, bands at 4 k-points, spin-polarised): 29 s on 16 vCPUs (Intel Xeon)."]}}